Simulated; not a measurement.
{"formula": "C12H24Cl4CuN6O8S2", "space_group": "P-1", "property": "refractive index and optical absorption", "method": {"name": "r²SCAN+rVV10 by independent particles, moved to HSE06's gap, without excitons, local fields, phonons or spin–orbit coupling", "program": "dft", "known_error": "We have no test on magnets, and in our tests on 54 other crystals with direct gaps over 1.2 eV, it missed the refractive index measured below the gap by 3% on average."}, "notes": ["In a magnet one shift for all transitions is crude, and those within an ion's own shell, which colour many such crystals, are missing. Local fields, which are strong in a molecule or a molecular ion, would lower the index most along its bonds, and can halve the birefringence, though they hardly changed a carbonate's.", "The onsets share the error of HSE06's gap. In our tests on nine magnetic oxides of copper, HSE06's gap was always wider than the measured one, by 1.4 eV on average.", "Coordinates of k are in the reciprocal axes of the conventional cell.", "The remaining notes are on the crystal's structure and ground state.", "Without a U, the gap in r²SCAN+rVV10 of a compound with moments on an open d shell can be several times too narrow.", "r²SCAN+rVV10 can choose the wrong magnetic order, or give one to a crystal that really has none."], "caution": "The crystal's structure or ground state is in some doubt; see the notes after the results.", "values": {"refractive_index_at_long_wavelengths": 1.72, "electronic_permittivity": 2.95, "refractive_index_at_589_nm": 1.75, "refractive_index_at_589_nm_by_polarisation": {"at 19° from b": 1.57, "at 26° from a": 1.78, "at 20° from c": 1.88}, "birefringence_at_long_wavelengths": 0.278, "birefringence_at_589_nm": 0.31, "abbe_number": 31, "onset_of_direct_absorption_at_1_per_μm_eV": 4.89, "onset_above_band_gap_eV": 1.7, "onset_of_direct_absorption_at_10_per_μm_eV": 5.03, "direct_absorption_at_589_nm_per_μm": 0, "efficiency_of_an_ideal_solar_cell_0.5_μm_thick_by_direct_absorption_percent": 0.1}, "structure": {"cell": {"a": 7.261, "b": 7.187, "c": 12.534, "alpha": 97.1, "beta": 93.88, "gamma": 118.1}, "sites": [["N", "2i", 0.1009, 0.2879, 0.9526], ["N", "2i", 0.3055, 0.0899, 0.0464], ["N", "2i", 0.3734, 0.1925, 0.3215], ["H", "2i", -0.0094, 0.297, 0.902], ["H", "2i", 0.0425, 0.3375, 0.1926], ["H", "2i", 0.1394, 0.8896, 0.7978], ["H", "2i", 0.1414, 0.4002, 0.0207], ["H", "2i", 0.1176, 0.1898, 0.4632], ["H", "2i", 0.2328, 0.3332, 0.9155], ["H", "2i", 0.1868, 0.6806, 0.3705], ["H", "2i", 0.2425, 0.1914, 0.2866], ["H", "2i", 0.3394, 0.0017, 0.0939], ["H", "2i", 0.3759, 0.2444, 0.0872], ["H", "2i", 0.374, 0.0907, 0.9778], ["H", "2i", 0.4916, 0.2203, 0.2774], ["Cu", "1a", 0, 0, 0], ["C", "2i", 0.2701, 0.2169, 0.4987], ["C", "2i", 0.3149, 0.2421, 0.6099], ["C", "2i", 0.3392, 0.7085, 0.4064], ["C", "2i", 0.3836, 0.7337, 0.5176], ["C", "2i", 0.4192, 0.2257, 0.4307], ["C", "2i", 0.49, 0.7214, 0.3401], ["O", "2i", -0.0075, 0.8112, 0.8085], ["O", "2i", 0.2037, 0.6284, 0.1781], ["O", "2i", 0.444, 0.0827, 0.8271], ["O", "2i", 0.4863, 0.5485, 0.1427], ["S", "2i", 0.4315, 0.7022, 0.1993], ["Cl", "2i", 0.1163, 0.22, 0.6852], ["Cl", "2i", 0.192, 0.7145, 0.5977]], "relaxed_in": "r²SCAN+rVV10", "starting_structure": "a measured one from the Crystallography Open Database"}, "ground_state": {"method": "r²SCAN+rVV10", "program": "dft", "energy_above_hull_meV_per_atom": 207, "magnetic_order": "ferromagnetic", "kind_of_order_is_decided_in_this_method": false}, "notes_on_the_results": {"notes": ["Every transition is moved up by 1.51 eV, which makes the least direct gap 3.23 eV, as in HSE06. The band gap in HSE06 is 3.19 eV, and without a phonon or the flip of a spin nothing is absorbed between the two.", "The transition across r²SCAN+rVV10's least direct gap, at the zone-boundary point k = (0.5, 0, −0.5), is forbidden or nearly so: its Kane energy 2|p|²/m is under 0.01 eV. The first transition at that point whose mean Kane energy is 1 eV or more lies 2.02 eV higher.", "Direct absorption that is under 1 per μm, but can still matter in a thick piece, begins at the least direct gap of 3.23 eV.", "Some polarisation reaches 1 per μm at 4.88 eV, and at 5.25 eV all of them do, a spread of 0.37 eV. The first polarisation lies at 19° from a and the last at 22° from b, 89° apart.", "Up to 10 eV, the mean ε₂, smoothed by 0.1 eV, has peaks of 3.9 at 5.5 eV, 2.9 at 6.4 eV and 0.59 at 7.8 eV.", "Sunlight (AM1.5G) offers 1.1 mA/cm² above the band gap of 3.19 eV, of which a film 500 nm thick on a mirror, with no reflection at its front, absorbs 0.1. With only the radiative loss of a perfect absorber with that gap, a film's efficiency would be 0.1%.", "The remaining notes are on the crystal's structure and ground state.", "Its volume ends 5% smaller than in the measured structure from which it began. The calculation leaves out thermal and zero-point expansion.", "The magnetic order is undecided, since the lowest states are too close to rank with confidence. The spins lie 7.2 Å or more apart and hardly couple, so they would be paramagnetic at all but the lowest temperatures.", "The gap depends on the order: in r²SCAN+rVV10 and on the same k-points, another state, with opposed spins and no net moment, has a gap that is 0.06 eV wider."]}, "run_times": {"this_property": ["HSE06 single point with band energies (57 atoms, 18 k-points, bands at 7 k-points, spin-polarised): 62 s on 32 vCPUs (AMD EPYC).", "r²SCAN+rVV10 single point with independent-particle optics (57 atoms, 96 k-points, 24-point k-mesh for the optics, 243 bands, k·p interpolation between the k-points, spin-polarised): 2.0 min on 16 vCPUs (AMD EPYC).", "r²SCAN+rVV10 single point with independent-particle optics (57 atoms, 96 k-points, 1 k-point for the optics, 74 empty bands, spin-polarised): 3.0 min on 16 vCPUs (AMD EPYC).", "Together these used 1.9 vCPU-hours."]}}